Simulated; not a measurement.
{"material": "amorphous Si₆₁Al₁₅Mg₁₃B₁₁ oxynitride with 46% N", "nominal_atomic_percent": {"Al": 6.21, "B": 4.56, "Mg": 5.38, "N": 26.95, "O": 31.64, "Si": 25.26}, "how_its_cells_were_made": "The learned potential PET-MAD-S 1.6 cooled 6 melts of about 99 atoms (starting temperature 4100 to 4300 K) at 110 to 120 K/ps, with its pressure corrected to DFT's, to 45% of their starting temperature, and then to 300 K in a few ps. VASP, in r²SCAN+rVV10 without spin, then relaxed each glass's atoms and volume at 0 K. Springs kept the hot anions from pairing. So fast a quench leaves more disorder than a real glass has, and the composition may really crystallise or unmix.", "caution": "Some of these results are doubtful; see the notes after them.", "cell": "Number 1 of 6. One cell's values scatter about the glass's.", "atoms_in_the_cell": {"Al": 6, "B": 5, "Mg": 5, "N": 27, "O": 31, "Si": 25}, "structure": {"method": "A learned potential's quench, last relaxed in r²SCAN+rVV10 by our DFT code.", "cubic_cell_side_angstrom": 10.683, "positions_angstrom": {"Al": [[6.18, 2.52, 4.47], [10.28, 4.8, 5.84], [5.45, 8.62, 5.72], [6.09, 0.04, 9.9], [7.68, 1.7, 7.72], [2.28, 8.04, 9.06]], "B": [[9.93, 2.12, 10.22], [0.73, 9.21, 6.12], [8.18, 0.11, 3.46], [7.88, 4.03, 1.58], [3.74, 9.66, 7.5]], "Mg": [[9.12, 6.54, 1.8], [4.99, 4.19, 1.8], [4.35, 4.63, 7.17], [10.45, 0.9, 7.75], [2.53, 3.05, 8.93]], "N": [[8.19, 3.3, 6.95], [10.52, 4.55, 7.67], [9.34, 7.37, 10.53], [6.64, 0.81, 0.82], [8.7, 5.65, 5.63], [2.99, 4.28, 0.07], [5.53, 5.81, 2.97], [0.15, 8.39, 2.49], [0.59, 2.1, 2.77], [3.82, 0.2, 6.75], [4.79, 8.64, 7.39], [8.47, 10.01, 2.27], [0.87, 7.07, 8.42], [9.26, 2.29, 8.99], [10.59, 3.66, 4.51], [9.02, 4.41, 2.16], [1.08, 8.51, 5.08], [6.64, 7.23, 9.23], [4.05, 5.73, 5.47], [6.12, 1.12, 8.47], [3.89, 2.64, 7.25], [0.59, 2.69, 0.04], [9.56, 1.11, 0.53], [6.39, 4.23, 4.91], [9.06, 10.27, 4.49], [2.57, 8.86, 2.5], [3.74, 7.05, 9.4]], "O": [[5.13, 8.36, 1.87], [6.46, 5.37, 7.2], [1.25, 10.68, 0.99], [0.31, 9.9, 7.08], [0.48, 5.47, 10.47], [4.99, 5.91, 0.64], [6.7, 9.8, 5.57], [5.11, 9.34, 9.96], [6.47, 7.09, 5.2], [1.27, 8.19, 10.66], [8.6, 0.32, 7.09], [4.67, 0.05, 2.64], [4.36, 8.74, 4.4], [7.78, 9.6, 10.29], [8.09, 4.84, 9.19], [2.71, 9.53, 8.39], [6.8, 3.8, 1.01], [6.13, 1.68, 5.96], [1.52, 1.68, 7.91], [8.72, 7.6, 3.72], [2.52, 3.85, 4.25], [5.21, 4.81, 9.15], [1.31, 5.62, 5.97], [0.94, 4.57, 2.04], [7.25, 7.22, 1.18], [1.84, 1.58, 5.32], [5.3, 2.48, 2.88], [2.03, 6.44, 3.64], [7.17, 1.08, 3.48], [2.57, 4.87, 8.13], [8.64, 8.32, 6.28]], "Si": [[2.56, 5.43, 4.81], [1.55, 8.0, 3.62], [10.43, 3.73, 2.82], [5.7, 6.87, 1.75], [1.31, 9.11, 1.39], [9.47, 9.04, 3.3], [0.13, 6.98, 9.94], [0.46, 1.4, 1.24], [6.68, 5.55, 8.81], [8.24, 9.89, 5.96], [7.47, 4.56, 6.13], [1.32, 2.69, 4.28], [7.77, 7.87, 10.38], [5.49, 5.69, 4.6], [8.2, 0.08, 0.79], [3.99, 5.53, 10.08], [5.06, 1.37, 7.17], [9.13, 3.85, 8.28], [5.88, 1.05, 2.28], [2.67, 1.5, 6.77], [5.07, 8.06, 8.97], [4.19, 9.18, 2.89], [8.16, 7.16, 5.25], [1.33, 4.27, 0.49], [1.19, 5.57, 7.7]]}}, "density": {"method": "The volume that VASP's r²SCAN+rVV10 gave after the learned potential's quench.", "known_error": "It was 4% from the measured density (root mean square) in 45 oxide glasses and dense films.", "g_per_cm3": 2.61}, "thermal_conductivity": {"method": "Calculated by the harmonic theory of Allen and Feldman, in r²SCAN+rVV10 without spin, by our plane-wave PAW DFT code. That relaxed the cell's atoms again at its volume, to 0.003 eV/Å, and found its force constants by perturbation theory, at 500 eV and Γ. They were interpolated to 4×4×4 wavevectors, with the long-ranged forces of the Born charges. A mode's diffusivity sums its couplings to the others by the heat flux, and we gave that sum's delta function a Gaussian's standard deviation of 1.6 meV, which is four spacings of the lower half of the modes. The modes have Bose–Einstein statistics, and the structure is frozen at every temperature. Anharmonicity, the long free paths of sound waves, any electrons' heat and a film's interfaces are left out.", "known_error": "It usually reads low, and it failed its check on films. For about 55 bulk oxide glasses at room temperature, it gave a median 0.8 of the measured value, and 0.65 to 1.1 for eight in ten. About a quarter of those were measured as diffusivities, which we multiplied by our own heat capacities. For 19 oxide and nitride films the median was 0.8 too, but that range was 0.5 to 1.6, and it predicted the changes between one laboratory's films no better than assuming none. In–Zn and In–Ga–Zn oxides read 0.45 to 0.75, and no oxide of Hf or Zr could be checked. Other temperatures are nearly unchecked, and the cold values can be much lower still, as Si₃N₄'s was at 100 K.", "at_300_k_w_per_m_k": 1.09, "along_x_y_and_z_at_300_k_w_per_m_k": [1.17, 1.06, 1.02], "by_temperature_w_per_m_k": {"100 K": 0.455, "150 K": 0.688, "200 K": 0.862, "250 K": 0.99, "300 K": 1.09, "400 K": 1.21, "500 K": 1.29, "600 K": 1.34}}, "dielectric_response": {"method": "Perturbation theory in r²SCAN+rVV10 by our DFT code, on a shifted 2×2×2 mesh, with the ions' part from the harmonic modes at Γ. One soft mode can dominate that part in a cell.", "known_error": "These weren't themselves checked against measurements. In 356 oxide cells both constants were a median 2% above those of a method in VASP, whose static constant erred by about 25% against measured oxides. That one was 1.6 to 1.8 times too high for five of nine films with much La or Zr, and only 0.4 to 0.6 of the four highest measured constants, those of Nb₂O₅, SrTa₂O₆, LaLuO₃ and a bismuth borate.", "electronic_dielectric_constant": 2.99, "static_dielectric_constant": 8.0, "mean_born_charges_e": {"Al": 2.71, "B": 1.8, "Mg": 2.1, "N": -2.14, "O": -1.85, "Si": 3.17}}, "notes_on_the_results": {"caution": ["In this cell, as last relaxed in r²SCAN+rVV10 by our DFT code, boron has only two neighbours within 2 Å at 2 of 5 sites. The learned potential's fast quench often leaves such atoms, which a real glass needn't have. In r²SCAN+rVV10, cells with them typically have a harmonic mode at 1,800 to 2,100 cm⁻¹, which cells without them lack."]}, "run_times": ["r²SCAN+rVV10 relaxation, perturbation theory with a field and Allen–Feldman sums in our DFT code (99 atoms): 425 s on 16 vCPUs (AMD EPYC)."]}